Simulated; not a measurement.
{"formula": "C4H5N2SCl", "space_group": "Cmcm", "property": "spin–orbit splittings at the band edges", "method": {"name": "r²SCAN with spin–orbit coupling", "program": "dft", "known_error": "In our tests on 11 semiconductors with no atom heavier than tellurium, r²SCAN's split-off energies were typically 5% under the measured ones (in Carrier and Wei, arXiv:cond-mat/0403409), while its gaps are usually too narrow, and its spin splittings have had only one test against measurement (Sakano et al., arXiv:1205.3005)."}, "notes": ["The bands, and so the gap, were made self-consistent with spin–orbit coupling, with no atom moved.", "The crystal has an inversion, which with time reversal keeps every level twofold, so no band's spins are split.", "The remaining notes are on the crystal's structure and ground state.", "In a crystal of molecules, the gap in r²SCAN+rVV10 was typically 35 to 45% narrower than by G₀W₀ in our tests."], "values": {"r²SCAN_gap_without_the_coupling_eV": 2.22, "r²SCAN_gap_with_the_coupling_eV": 2.22, "valence_top_at": "Γ", "conduction_bottom_at": "Γ", "valence_spin_splitting_meV": 0, "valence_spin_splitting_coefficient_α_eV_Å": 0, "conduction_spin_splitting_meV": 0, "conduction_spin_splitting_coefficient_α_eV_Å": 0}, "structure": {"cell": {"a": 8.011, "b": 12.893, "c": 6.345}, "sites": [["C", "4c", 0, 0.0625, 0.25], ["C", "4c", 0, 0.2809, 0.25], ["C", "8g", 0.1461, 0.1191, 0.25], ["H", "4c", 0, -0.0216, 0.25], ["H", "8g", 0.2306, 0.5842, 0.25], ["H", "8g", 0.2577, 0.2609, 0.25], ["N", "8g", 0.1429, 0.2224, 0.25], ["S", "4c", 0, 0.4091, 0.25], ["Cl", "4c", 0, 0.7926, 0.25]], "relaxed_in": "r²SCAN+rVV10", "starting_structure": "a measured one from the Crystallography Open Database"}, "ground_state": {"method": "r²SCAN+rVV10", "program": "dft", "energy_above_hull_meV_per_atom": 220, "magnetic_order": "none"}, "notes_on_the_results": {"notes": ["Without the coupling, neither edge is a threefold level that lies clear of the other bands, so no split-off energy is given."]}, "run_times": {"this_property": ["r²SCAN single point (26 atoms, 36 k-points): 9 s on 4 vCPUs (AMD EPYC).", "r²SCAN single point (26 atoms, 120 k-points): 8 s on 16 vCPUs (AMD EPYC).", "r²SCAN single point with band energies (26 atoms, 36 k-points, bands at 51 k-points): 9 s on 16 vCPUs (AMD EPYC).", "r²SCAN single point with band energies (26 atoms, 36 k-points, bands at 4 k-points): 8 s on 4 vCPUs (AMD EPYC).", "r²SCAN+SOC single point with band energies (26 atoms, 36 k-points, with a search for the band edges over many further k-points): 10 s on 16 vCPUs (AMD EPYC).", "Together these used 8.3 vCPU-minutes."]}}